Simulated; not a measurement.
{"formula": "C2H6N4NaO4P", "space_group": "C2/c", "property": "dielectric response", "method": {"name": "r²SCAN perturbation theory for the field, and r²SCAN+rVV10 finite displacements for the vibrations, at 0 K", "program": "dft", "known_error": "In our tests against measurements, in r²SCAN, electronic permittivities of main-group and closed-shell compounds were typically 4% too high (65 crystals), but no tested crystal was molecular or hydrogen-bonded."}, "notes": ["Harmonic stretches of bonds to H lie several per cent above the real ones.", "The indices and the reflectance, at normal incidence, hold well below the gap and above the vibrations, and the polarisability is by Clausius and Mossotti's relation. A single permittivity is a mean over directions, and the single index and the reflectance follow from the mean electronic permittivity. The principal indices are listed lowest first, and the birefringence is their spread.", "Tensors have x along a and y in the plane of a and b, and a Born tensor is that of the atom at its site's listed position, with a row for each direction of the field. An element's sites are numbered in the structure's order.", "The listed frequencies are harmonic, at Γ and transverse, with each degenerate set given once. Stability away from Γ wasn't calculated.", "The remaining notes are on the crystal's structure and ground state.", "The gap in r²SCAN+rVV10 is typically 20 to 30% too narrow, by our tests."], "caution": "Some of these results are doubtful; see the notes after them.", "structure": {"cell": {"a": 8.87, "b": 11.625, "c": 6.766, "beta": 103.74}, "sites": [["Na", "4a", 0, 0, 0], ["C", "8f", 0.2068, 0.403, 0.1336], ["P", "4e", 0, 0.2545, 0.25], ["O", "8f", 0.0204, 0.1937, 0.4485], ["O", "8f", 0.1949, 0.0183, 0.816], ["N", "8f", 0.1457, 0.3758, 0.9388], ["N", "8f", 0.1562, 0.3427, 0.2796], ["H", "8f", 0.0852, 0.3012, 0.9098], ["H", "8f", 0.1931, 0.4138, 0.8329], ["H", "8f", 0.2187, 0.3598, 0.4227]], "relaxed_in": "r²SCAN+rVV10", "starting_structure": "a calculated one from the Materials Project"}, "values": {"static_permittivity": null, "electronic_permittivity": 2.49, "ionic_permittivity": null, "refractive_index": 1.58, "principal_refractive_indices": [1.546, 1.557, 1.628], "birefringence": 0.082, "reflectance_below_the_gap": 0.05, "electronic_polarisability_Å3_per_formula_unit": 13.4, "static_permittivity_tensor": null, "electronic_permittivity_tensor": [[2.42, 0, -0.08], [0, 2.42, 0], [-0.08, 0, 2.62]], "born_charges_e": [{"site": "Na", "mean": 1.19, "tensor": [[1.32, -0.02, 0.08], [0.01, 1.23, -0.12], [0.03, 0.1, 1.02]]}, {"site": "C", "mean": 1.9, "tensor": [[1.38, 1.18, -0.44], [1.14, 1.66, -0.08], [-0.03, 0.18, 2.65]]}, {"site": "P", "mean": 3.02, "tensor": [[3.37, 0, 0.05], [0, 2.96, 0], [-0.62, 0, 2.73]]}, {"site": "O1", "mean": -1.42, "tensor": [[-1.28, 0.05, 0.11], [0.08, -1.39, 0.4], [0.13, 0.35, -1.59]]}, {"site": "O2", "mean": -1.39, "tensor": [[-1.41, -0.73, -0.09], [-0.65, -1.59, -0.23], [-0.06, -0.37, -1.17]]}, {"site": "N1", "mean": -1.06, "tensor": [[-0.72, -0.1, 0.03], [-0.14, -0.77, -0.06], [-0.18, 0.06, -1.71]]}, {"site": "N2", "mean": -1.4, "tensor": [[-1.57, -0.74, 0.37], [-0.53, -1.31, 0.39], [0.49, 0.38, -1.31]]}, {"site": "H1", "mean": 0.42, "tensor": [[0.52, 0.11, -0.07], [0.09, 0.45, -0.06], [-0.01, -0.13, 0.3]]}, {"site": "H2", "mean": 0.47, "tensor": [[0.39, 0, -0.11], [0.11, 0.51, -0.26], [-0.17, -0.31, 0.52]]}, {"site": "H3", "mean": 0.38, "tensor": [[0.35, -0.18, 0.13], [-0.16, 0.35, 0.03], [0.14, 0.03, 0.43]]}], "infrared_active_frequencies_cm-1": [40, 89, 99, 113, 152, 154, 174, 175, 196, 211, 231, 238, 242, 251, 286, 323, 366, 391, 416, 422, 482, 505, 519, 538, 563, 598, 617, 621, 736, 754, 784, 808, 835, 866, 1050, 1053, 1078, 1153, 1183, 1261, 1374, 1396, 1449, 1479, 1559, 1615, 1670, 1683, 3407, 3428, 3511, 3516, 3538, 3548], "permittivity_that_each_adds": null, "other_optical_frequencies_cm-1": [37, 92, 116, 117, 122, 132, 134, 154, 158, 191, 233, 262, 307, 362, 391, 416, 421, 496, 537, 540, 565, 598, 605, 618, 659, 739, 747, 777, 806, 839, 874, 1044, 1058, 1075, 1153, 1184, 1267, 1378, 1395, 1465, 1470, 1580, 1588, 1666, 1700, 3413, 3423, 3510, 3511, 3539, 3542], "highest_polar_longitudinal_frequency_cm-1": 3562}, "ground_state": {"method": "r²SCAN+rVV10", "program": "dft", "energy_above_hull_meV_per_atom": 38, "magnetic_order": "none"}, "notes_on_the_results": {"notes": ["The static permittivity is too unsure to count as a result. A polar vibration, at 40 cm⁻¹, is too near zero to tell whether the crystal would distort, since for such a vibration a real frequency under 54 cm⁻¹ can't be told from an imaginary one. As calculated, the static permittivity would be 4.22 along b, and from 4.21 to 10.1 in the plane of a and c, with a mean of 6.16. The polar vibrations' mean frequency, weighted by what each adds and taken over inverse squares, is only roughly 57 cm⁻¹.", "The lowest optical vibration's kinetic energy is 47% O, 26% N, 12% P and 12% C, and the highest one's 90% H.", "The structure's symmetry forbids piezoelectricity."]}, "run_times": {"this_property": ["r²SCAN+rVV10 finite-difference Γ-point phonons with their ground state (36 atoms, 30 k-points): 3.6 min on 16 vCPUs (AMD EPYC).", "r²SCAN DFPT permittivity and Born charges with their ground state (36 atoms, 30 k-points, further k-points of its own for the field's response): 18 s on 16 vCPUs (AMD EPYC).", "Together these used 63 vCPU-minutes."]}}